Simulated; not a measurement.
{"material": "amorphous Ti₄₉Nb₂₉Si₁₃Zr₉", "family": "amorphous metals", "design": {"base": "Ti", "second": "Si", "second_percent": 13, "third": "Zr", "third_percent": 9, "fourth": "Nb", "fourth_percent": 29}, "nominal_atomic_percent": {"Nb": 29.0, "Si": 13.0, "Ti": 49.0, "Zr": 9.0}, "method": "One cell of this glass, which learned potentials quenched from the melt and DFT then relaxed. One cell's values scatter about the glass's. So fast a quench leaves more disorder than a real glass has, and the composition may really crystallise or unmix. VASP then calculated the cells in r²SCAN at one k-point, without spin. A cell counts as relaxed if no force is over 0.15 eV/Å. For the moduli, our DFT code relaxed the atoms of this cell further, to a tolerance of 0.01 eV/Å, in r²SCAN at one k-point, at VASP's volume and with spin treated as in VASP. No atom moved by more than 0.07 Å. Our DFT code then relaxed the atoms again under each of six strains, at ±1%. A cell gives no moduli if an atom then moves by over 0.15 Å. One k-point is coarse for a metal, so a finer mesh could move the moduli either way. The moduli are Voigt's averages, an upper bound. Neighbours are counted within the mean of their solid-angle shells, and their means are over the atoms. The mean bond length averages each kind of bond's median. The formation energy is from the elements' crystals and molecules, whose runs had their own cutoff and k-meshes, with no correction.", "check_against_measurements": {"summary": "Against measurements on amorphous metals, this method's mean error, and its root-mean-square error in a change, were: density 3% high and 9% (31 cases); Young's modulus 9% low and 17% (58 cases, and 2 with no value). Over amorphous materials of all sorts, they were 1% high and 2% for 50 bond lengths, and 1% high and 13% for 53 coordination numbers. No formation energy or thermal conductivity was compared. Magnetisations were compared almost only for alloys rich in Fe, Co and Ni. The spins start parallel, so a dilute alloy can keep a moment here and really be no ferromagnet, as Co₄₅Y₅₅ did, with 0.12 T. Moduli for which DFT relaxed the atoms under strain, as here, weren't compared with measurements. In those that were, a learned potential proposed how the atoms shift, which relaxes them less fully, and so gives stiffer values. So this record's method is probably further below measured moduli, on average, than that comparison shows.", "properties": {"density": {"bar": "missed, with an error in a change of 9%, against a bar of 5.5% and 80% for predicting no change", "least_change_taken_as_resolved": "10%"}, "Young's modulus": {"bar": "unchecked", "least_change_taken_as_resolved": "22%"}}}, "atoms_in_the_cell": {"Nb": 28, "Si": 13, "Ti": 48, "Zr": 9}, "density_g_per_cm3": 5.876, "youngs_modulus_gpa": 92.739, "mean_coordination": 12.163, "mean_bond_length_angstrom": 2.93, "formation_energy_ev_per_atom": -0.122, "bulk_modulus_gpa": 131.12, "shear_modulus_gpa": 33.55, "failures": [], "structure_from_the_learned_potential": {"cubic_cell_side_angstrom": 11.999, "positions_angstrom": {"Nb": [[0.961, 8.226, 10.782], [0.636, 5.437, 11.018], [5.182, 2.472, 0.521], [3.2, 10.4, 10.471], [9.161, 6.305, 8.007], [2.016, 3.353, 9.106], [6.483, 2.29, 7.997], [10.747, 7.486, 9.662], [3.93, 3.817, 4.617], [10.237, 9.645, 7.763], [9.425, 8.484, 3.326], [4.573, 11.057, 3.824], [3.241, 5.054, 11.698], [4.749, 8.473, 4.814], [10.654, 0.218, 9.53], [8.157, 9.385, 0.795], [3.357, 0.071, 0.996], [3.703, 7.705, 11.332], [8.983, 10.362, 5.491], [7.42, 4.482, 9.689], [4.583, 6.581, 2.254], [11.698, 8.983, 1.634], [0.624, 10.084, 8.917], [2.704, 5.874, 8.979], [10.176, 1.95, 2.367], [5.844, 5.927, 4.516], [1.995, 2.014, 6.373], [0.422, 7.404, 7.32]], "Si": [[9.912, 4.819, 2.696], [2.289, 11.587, 5.267], [6.364, 3.342, 5.473], [3.871, 1.628, 8.213], [6.163, 7.665, 0.475], [7.558, 1.77, 1.533], [2.643, 8.476, 8.612], [10.083, 7.786, 5.849], [1.463, 3.42, 4.077], [2.142, 9.499, 0.74], [10.881, 5.425, 6.241], [8.008, 11.116, 10.543], [9.987, 5.124, 10.439]], "Ti": [[9.449, 0.387, 0.252], [4.754, 3.625, 9.87], [6.278, 4.087, 2.556], [5.925, 11.584, 8.78], [2.366, 9.025, 5.994], [7.44, 8.077, 5.833], [8.237, 6.928, 11.11], [2.473, 8.548, 3.22], [6.272, 11.714, 0.587], [4.617, 9.52, 1.478], [10.708, 11.128, 2.495], [9.931, 0.976, 5.643], [6.173, 10.579, 6.201], [1.661, 6.847, 1.351], [5.661, 1.595, 3.326], [11.518, 2.309, 7.548], [8.873, 3.531, 6.659], [2.307, 2.473, 11.837], [4.4, 0.843, 10.57], [1.539, 0.768, 9.366], [3.295, 11.102, 7.688], [1.477, 4.822, 6.425], [8.686, 5.704, 4.863], [0.203, 11.738, 7.001], [8.516, 0.166, 8.013], [1.547, 11.02, 2.802], [5.969, 5.139, 0.054], [4.176, 3.978, 7.173], [9.347, 2.805, 9.196], [3.693, 6.717, 6.604], [10.565, 6.68, 0.724], [0.671, 1.479, 1.808], [3.376, 3.854, 2.112], [5.864, 9.55, 10.772], [5.658, 6.653, 9.763], [0.192, 0.901, 4.371], [10.984, 3.483, 4.673], [7.835, 6.37, 2.053], [10.277, 9.698, 10.996], [11.64, 4.822, 8.542], [2.498, 6.017, 4.047], [7.351, 0.95, 5.671], [8.373, 2.962, 3.832], [4.601, 1.185, 5.819], [5.083, 8.847, 8.057], [7.267, 1.679, 10.693], [6.684, 8.725, 3.09], [2.937, 1.36, 3.433]], "Zr": [[7.883, 11.545, 3.121], [7.802, 8.979, 8.731], [8.724, 3.922, 0.439], [11.72, 6.64, 3.853], [11.473, 2.65, 11.077], [11.817, 9.733, 4.881], [0.448, 11.457, 11.795], [0.368, 4.28, 1.691], [6.511, 5.676, 7.204]]}}, "structure_relaxed_by_dft": {"cubic_cell_side_angstrom": 11.98, "positions_angstrom": {"Nb": [[0.987, 7.948, 10.699], [0.405, 5.246, 11.231], [5.168, 2.495, 0.435], [3.34, 10.291, 10.461], [9.148, 6.325, 7.971], [1.924, 3.318, 9.052], [6.461, 2.203, 7.919], [10.502, 7.601, 9.781], [3.902, 3.855, 4.593], [10.297, 9.759, 7.723], [9.462, 8.214, 3.296], [4.653, 11.051, 3.873], [3.14, 5.12, 11.605], [4.739, 8.489, 5.005], [10.714, 0.344, 9.432], [8.204, 9.221, 0.761], [3.319, 0.16, 0.991], [3.757, 7.74, 11.326], [9.07, 10.409, 5.381], [7.334, 4.371, 9.656], [4.572, 6.515, 2.307], [11.78, 8.88, 1.664], [0.631, 10.04, 8.986], [2.702, 5.884, 9.016], [9.891, 1.463, 2.814], [5.886, 5.857, 4.535], [2.014, 1.965, 6.327], [0.428, 7.451, 7.259]], "Si": [[9.886, 5.302, 2.79], [2.326, 11.516, 5.165], [6.328, 3.29, 5.408], [3.855, 1.606, 8.166], [6.107, 7.623, 0.54], [7.547, 1.725, 1.485], [2.672, 8.481, 8.577], [10.086, 7.849, 5.878], [1.411, 3.592, 4.17], [2.166, 9.42, 0.676], [10.91, 5.253, 6.353], [8.026, 11.149, 10.5], [9.839, 5.168, 10.462]], "Ti": [[9.478, 0.407, 0.183], [4.62, 3.588, 9.851], [6.124, 3.998, 2.47], [5.963, 11.521, 8.838], [2.352, 8.907, 5.914], [7.436, 8.111, 5.804], [8.055, 6.916, 11.037], [2.674, 8.594, 3.147], [6.219, 11.7, 0.478], [4.66, 9.598, 1.444], [10.602, 10.925, 2.349], [10.143, 0.956, 5.767], [6.305, 10.7, 6.239], [1.612, 6.789, 1.37], [5.551, 1.508, 3.177], [11.585, 2.606, 7.511], [8.809, 3.469, 6.629], [2.195, 2.485, 11.848], [4.306, 0.81, 10.559], [1.606, 0.732, 9.333], [3.323, 11.07, 7.566], [1.497, 4.821, 6.527], [8.7, 5.777, 4.968], [0.37, 11.706, 7.022], [8.532, 0.3, 7.948], [1.546, 10.964, 2.708], [5.97, 5.081, 11.972], [4.234, 3.94, 7.17], [9.358, 2.876, 9.21], [3.81, 6.693, 6.717], [10.4, 6.773, 0.705], [0.467, 1.336, 1.741], [3.246, 3.89, 2.055], [5.984, 9.472, 10.771], [5.544, 6.489, 9.642], [0.272, 0.943, 4.346], [10.868, 3.468, 4.552], [7.639, 6.254, 2.052], [10.299, 9.786, 10.988], [11.75, 5.202, 8.728], [2.578, 6.186, 4.221], [7.518, 1.042, 5.396], [8.313, 3.288, 3.666], [4.622, 1.186, 5.764], [5.165, 8.853, 8.123], [7.315, 1.727, 10.659], [6.578, 8.564, 3.1], [2.826, 1.431, 3.369]], "Zr": [[7.688, 11.289, 2.999], [7.859, 9.123, 8.62], [8.84, 3.901, 0.571], [11.899, 6.638, 4.052], [11.437, 2.515, 11.041], [11.811, 9.739, 4.83], [0.498, 11.363, 11.743], [0.2, 4.171, 1.81], [6.546, 5.718, 7.177]]}}, "run_times": ["tight r²SCAN relaxation in our DFT code, 6 runs (98 to 102 atoms): 28 to 71 s each on 16 vCPUs (AMD EPYC, Intel Xeon).", "r²SCAN relaxations in our DFT code at a strain of each sign, 33 runs (98 to 102 atoms): 58 to 223 s each on 16 vCPUs (AMD EPYC, Intel Xeon)."]}